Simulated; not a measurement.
{"molecule": "LaOBr", "what": "The cross section and rate for the ionisation of bromooxolanthanum by electrons, with its polarisability, in the gas", "formula": "BrLaO", "about": "Each species is calculated as one molecule in vacuum, in its lowest form found. Molecules are chosen to fill series, and some have never been made.", "series": ["The ions of MOBr, in the gas", "The ions of La(O)X, in the gas"], "method": {"structure": "The lowest form found of the neutral, a singlet, from starts that the learned potential OrbMol-v2 proposed. It was relaxed in ωB97X-D3(BJ), in PySCF.", "cross_section": "The binary-encounter-Bethe (BEB) model of Kim and Rudd (Phys. Rev. A 50, 3954), a formula with no fitted constant, on the binding and kinetic energies of Hartree–Fock orbitals from PySCF 2.15.1. Those are in def2-TZVP. The level with the largest share (65%) of the orbital that ωB97X-D3(BJ)'s ion lacks is moved to ωB97M-V's vertical ionisation energy, as is any that lies above that, and the others keep Hartree–Fock's energies, which are often too deep. The rates depend strongly on those levels, so they're rougher than the peak. It's the total over all the ions that a collision gives, but leaves out excitation followed by autoionisation. Orbitals of like energies are listed together. Atoms beyond Ne have that basis uncontracted, and SBKJC core potentials, after Huo and Kim (Chem. Phys. Lett. 319, 576). Ionisation from those cores is left out.", "on_G₀W₀'s_levels": "The same sum, on ωB97X-D3(BJ)'s orbitals in that basis, with their binding energies from PySCF's G₀W₀ (density-fitted, by analytic continuation), and with no level moved. Each estimates a band of the photoelectron spectrum, without spin–orbit coupling, though beyond about 20 eV a real band often breaks up into satellites. Levels that DFT puts deeper than 40 eV only keep DFT's energies, and are marked so. A level's make-up is Löwdin's, in the free atoms' orbitals.", "dipole_and_polarisability": "ωB97M-V without its VV10 term, in PySCF, with all electrons in x2c-TZVPPall and diffuse functions. The polarisability is the electronic part alone, from the dipole in small static fields."}, "checks_against_measurements": ["On 1 measured peak cross section of a transition metal's compound, BEB on Hartree–Fock's levels is off by 0.30 Å² (2.0%), but that is too few to judge. BEB on G₀W₀'s levels is off by 9.7%.", "The rates, and the cross sections away from the peak, aren't checked.", "On 23 measured first photoelectron bands of transition metals' compounds (mostly closed shells), G₀W₀ is off by a mean of 0.25 eV (2.6%) and at most 0.7 eV, which passes the limit of 5% that was set beforehand. Their deeper levels aren't checked.", "On 16 measured polarisabilities (of hydrides, halides, three metallocenes and OsO4), ωB97M-V is off by a mean of 0.31 Å³ (3.6%), which passes the limit of 6% that was set beforehand, as do its trends. It had no case like this one, so this counts as unchecked."], "vertical_ionisation_energy_eV": {"ωB97M-V": 9.08, "PBE0-D3(BJ)": 8.85, "r²SCAN-D4": 8.7, "B2GP-PLYP-D3(BJ)": 9.28, "CCSD(T)": 9.25}, "Hartree–Fock_orbitals_[binding_eV,kinetic_eV,electrons]": [[9.8, 32.8, 2, "moved to the ionisation energy"], [10.2, 18.6, 2], [10.3, 33.7, 2], [10.8, 39.0, 2], [11.0, 47.9, 2], [11.4, 37.5, 2], [24.7, 45.2, 2], [25.7, 21.6, 2], [28.0, 24.2, 2], [28.4, 20.8, 2], [33.7, 55.2, 2], [48.7, 17.3, 2], [556.8, 794.7, 2]], "BEB_cross_section_Å²": {"10 eV": 0.151, "12 eV": 1.25, "15 eV": 3.32, "20 eV": 5.91, "30 eV": 8.83, "50 eV": 11.2, "70 eV": 11.5, "100 eV": 11.0, "200 eV": 8.55, "500 eV": 4.94, "1000 eV": 2.97}, "its_peak": {"eV": 68, "Å²": 11.5}, "BEB_rate_coefficient_for_Maxwellian_electrons_m³_per_s": {"kT = 2 eV": {"value": 5.8e-16, "with_the_methods'_highest_and_lowest_ionisation_energies": [5.5e-16, 6.4e-16]}, "kT = 3 eV": {"value": 4.1e-15, "with_the_methods'_highest_and_lowest_ionisation_energies": [4e-15, 4.4e-15]}, "kT = 5 eV": {"value": 2.2e-14, "with_the_methods'_highest_and_lowest_ionisation_energies": [2.2e-14, 2.3e-14]}, "kT = 10 eV": {"value": 9.7e-14, "with_the_methods'_highest_and_lowest_ionisation_energies": [9.6e-14, 9.9e-14]}}, "on_G₀W₀'s_levels": {"G₀W₀_levels_[binding_eV,kinetic_eV,electrons,make-up]": [[9.0, 43.4, 2, "48% O 2p, 40% Br 4p"], [9.5, 42.3, 2, "54% O 2p, 34% Br 4p"], [9.7, 23.3, 2, "78% Br 4p"], [9.9, 27.7, 2, "62% Br 4p, 20% O 2p"], [10.0, 44.5, 2, "64% O 2p"], [10.4, 31.9, 2, "48% Br 4p, 33% O 2p"], [21.5, 55.3, 2, "39% O 2s, 39% La 5p"], [22.2, 20.4, 2, "76% Br 4s"], [25.9, 23.2, 4, "94% La 5p"], [28.6, 46.9, 2, "49% La 5p, 42% O 2s"], [43.9, 17.3, 2, "96% La 5s", "DFT's"], [520.6, 793.9, 2, "100% O 1s", "DFT's"]], "BEB_cross_section_Å²": {"10 eV": 0.272, "12 eV": 1.88, "15 eV": 4.15, "20 eV": 6.89, "30 eV": 10.2, "50 eV": 12.6, "70 eV": 12.9, "100 eV": 12.3, "200 eV": 9.48, "500 eV": 5.44, "1000 eV": 3.26}, "its_peak": {"eV": 66, "Å²": 13.0}, "BEB_rate_coefficient_for_Maxwellian_electrons_m³_per_s": {"kT = 2 eV": 8e-16, "kT = 3 eV": 5.3e-15, "kT = 5 eV": 2.7e-14, "kT = 10 eV": 1.1e-13}, "agreement": "Its first level, at 8.98 eV, is 1% below ωB97M-V's vertical ionisation energy without its spin–orbit shift. Its peak is 13% above that on Hartree–Fock's levels, and its rate at kT = 3 eV is 29% above theirs."}, "in_ωB97M-V": {"dipole_moment_D": 8.04, "mean_polarisability_Å³": 9.67}, "atoms_in_ωB97X-D3(BJ)_Å": "La 0.000 0.000 0.000; O -0.171 -1.888 0.218; Br 2.260 1.139 1.159", "run_times": ["ωB97X-D3(BJ) relaxations of a neutral species, with its vibrations, and its single points in four functionals and with spin–orbit coupling, and its ions at that structure, its Hartree–Fock orbitals and its dipole in small fields, in PySCF (3 atoms): 473 s on 4 vCPUs (AMD EPYC).", "ωB97X-D3(BJ) single points of a neutral and its cation, with the neutral's Hartree–Fock orbitals and G0W0 levels, in PySCF (3 atoms): 25 s on 4 vCPUs (AMD EPYC)."]}